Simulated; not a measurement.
{"formula": "SnF2", "space_group": "P2_12_12_1", "property": "Seebeck coefficient against doping and temperature", "of": {"carriers": "holes"}, "method": {"name": "Boltzmann equation at a constant relaxation time, on HSE06's bands with spin–orbit coupling, as our own script fitted them to its levels and r²SCAN's", "program": "The DFT code and BoltzTraP2 26.3.1", "known_error": "In our only tests with gaps over 1 eV in r²SCAN, on three oxides and TiCoSb, whose gaps reach 2.2 eV, it fell short of all 14 measured coefficients, typically by a third. Our checks add no k-points between the lines that a note describes, so a value can occasionally be off by several times what they show, above all where many bands cross near an edge, as in a supercell."}, "notes": ["Each mass is that of one parabolic band with as many holes and the same conductivity or Seebeck coefficient.", "The values without an axis are for grains of all orientations side by side.", "While one sign of carrier conducts, the coefficient depends on how the relaxation time changes with energy, and not on its length. The second set of values has scattering in proportion to the density of states, which in doped crystals missed measurements by more, nearly always falling short, and sometimes had the wrong sign.", "The highest power factor is sought among the dopings of 10¹⁷ to 10²¹ per cm³ that give the coefficient the carriers' own sign, and leave the Fermi level within 0.5 eV of the gap.", "Doping only moves the Fermi level in the static crystal's bands, which is crude at 10²¹ per cm³. Phonon drag and polarons are left out, and whether the crystal can be so doped or so heated isn't calculated.", "The remaining notes are on the crystal's structure and ground state.", "A real form can lie above another if it is made at high pressure or temperature. DFT can also misrank two forms, as r²SCAN puts rutile above anatase, and hcp Co above bcc.", "The gap of a halide in r²SCAN is typically 25 to 35% too narrow, by our tests."], "values": {"net_doping_per_cm3": [1e+18, 1e+19, 1e+20, 1e+21], "seebeck_coefficient_microvolt_per_K": {"300 K": [526, 330, 150, 46], "600 K": [620, 423, 232, 84], "900 K": [678, 480, 285, 118]}, "seebeck_coefficient_with_scattering_by_density_of_states_microvolt_per_K": {"300 K": [478, 282, 109, 23], "600 K": [566, 369, 180, 41], "900 K": [618, 420, 226, 62]}, "seebeck_coefficient_by_axis_microvolt_per_K": {"a": {"300 K": [527, 330, 150, 43], "600 K": [620, 423, 231, 82], "900 K": [676, 478, 284, 116]}, "b": {"300 K": [528, 332, 151, 44], "600 K": [623, 426, 234, 86], "900 K": [681, 483, 289, 123]}, "c": {"300 K": [524, 327, 148, 49], "600 K": [618, 420, 229, null], "900 K": [675, 477, 283, 116]}}, "conductivity_over_relaxation_time_1e18_per_ohm_m_s": {"300 K": [0.021, 0.21, 2.1, 18], "600 K": [0.02, 0.2, 2.0, 17], "900 K": [0.019, 0.19, 1.8, 16]}, "conductivity_over_relaxation_time_by_axis_1e18_per_ohm_m_s": {"a": {"300 K": [0.02, 0.2, 1.9, 17], "600 K": [0.019, 0.19, 1.8, 16], "900 K": [0.017, 0.17, 1.7, 15]}, "b": {"300 K": [0.022, 0.22, 2.1, 19], "600 K": [0.021, 0.21, 2.1, 19], "900 K": [0.02, 0.2, 2.0, 18]}, "c": {"300 K": [0.022, 0.22, 2.1, 18], "600 K": [0.02, 0.2, 2.0, 17], "900 K": [0.019, 0.19, 1.8, 16]}}, "fermi_level_below_the_valence_band_top_eV": {"300 K": [-0.09, -0.03, 0.05, 0.25], "600 K": [-0.24, -0.12, 0.01, 0.24], "900 K": [-0.42, -0.24, -0.05, 0.21]}, "conductivity_mass_in_electron_masses": {"300 K": [1.3, 1.3, 1.4, 1.6], "600 K": [1.4, 1.4, 1.4, 1.6], "900 K": [1.5, 1.5, 1.5, 1.7]}, "seebeck_mass_in_electron_masses": {"300 K": [1.3, 1.3, 1.3, 1.5], "600 K": [1.3, 1.3, 1.4, 1.5], "900 K": [1.4, 1.4, 1.4, 1.5]}, "highest_power_factor_over_relaxation_time_1e10_W_per_m_K2_s": {"300 K": 4.7, "600 K": 13, "900 K": 23}, "doping_at_that_power_factor_per_cm3": {"300 K": 1e+20, "600 K": 4e+20, "900 K": 7e+20}, "seebeck_coefficient_at_that_power_factor_microvolt_per_K": {"300 K": 130, "600 K": 126, "900 K": 140}, "gap_of_these_bands_eV": 4.19}, "structure": {"cell": {"a": 4.943, "b": 5.164, "c": 8.584}, "sites": [["Sn", "4a", 0.2446, -0.0005, 0.3773], ["F", "4a", 0.0437, 0.6252, 0.4698], ["F", "4a", 0.1039, 0.2637, 0.7159]], "relaxed_in": "r²SCAN", "starting_structure": "a calculated one from the Materials Project"}, "ground_state": {"method": "r²SCAN", "program": "dft", "energy_above_hull_meV_per_atom": 8, "magnetic_order": "none"}, "notes_on_the_results": {"notes": ["The bands are r²SCAN's, corrected by a fit to HSE06's own levels at 39 k-points. Near the edges the fit misses a point that is left out of it by about 1 meV, on average.", "The bands have a gap of 4.19 eV, against a gap of 3.64 eV in r²SCAN with spin–orbit coupling.", "Within 0.3 eV of their top, the valence bands have maxima at Γ (one valley).", "The sums count the calculated bands' states within 1.2 eV of the band edges, with BoltzTraP2's limit on the Fermi function's argument (fd._FD_XMAX) set to 60. For the second set, our script finds the mean squared velocity at each energy in bins of 0.005 meV, on up to eight randomly shifted k-meshes.", "BoltzTraP2 interpolated the bands from 640 k-points that symmetry leaves distinct, and misses further points near the edges by about 2 meV. The crystal's lattice planes lie up to 8.6 Å apart, so each k-point near a band edge was put on a line of 12 across the zone, at right angles to those planes. As a check, the sums were repeated with lines of half as many, and with a Fourier series that is smoother from one line to the next, each time with other random shifts. That changes the given tables of Seebeck coefficients and conductivities by 5% or less, with a coefficient's size taken as at least 86 μV/K and at most 500. Any that it changes by over 5%, or doesn't give, is null, as is an axis's coefficient wherever its conductivity is. So is any mass or power factor that rests on one, or itself changes by over 10%, or whose best doping isn't settled.", "The remaining notes are on the crystal's structure and ground state.", "The crystal lies 8 meV per atom above another structure of this formula, one from our own calculations in space group Pbcn."]}, "run_times": {"this_property": ["r²SCAN+SOC single point with band energies, 9 runs (12 atoms, 48 k-points): from 13 s (bands at 8 k-points) to 65 s (bands at 103 k-points) on 16 vCPUs, summing to 6.0 min.", "Gaussian-process model of a hybrid's correction to the bands, 3 runs: 2 s each on 4 vCPUs (Intel Xeon), summing to 6 s.", "HSE06+SOC single point with band energies, 2 runs (12 atoms, 18 k-points, light settings): 4.0 min (bands at 13 k-points) and 4.1 min (bands at 18 k-points) on 16 vCPUs (AMD EPYC).", "BoltzTraP2, band interpolation and Boltzmann transport, 3 runs (12 atoms, 16 bands): from 18 s (640 irreducible k-points) to 22 s (395 irreducible k-points) on 4 vCPUs (AMD EPYC), summing to 62 s.", "BoltzTraP2, band interpolation and search for valleys (12 atoms, 16 bands, 237 irreducible k-points): 3 s on 4 vCPUs (AMD EPYC).", "Together these used 3.8 vCPU-hours."]}}